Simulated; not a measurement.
{"formula": "RbAg2AuSe2", "space_group": "Pnnm", "property": "electric field gradients and quadrupole couplings", "method": {"name": "r²SCAN+rVV10", "program": "dft", "known_error": "These runs use's own PAW data, which differ from the ground state's."}, "notes": ["The gradients are for atoms at rest. Vzz is the tensor's principal value of largest size. A coupling is the size of eQVzz/h, for the isotope's tabulated quadrupole moment Q (Stone, IAEA, INDC(NDS)-0833, 2021).", "Spin–orbit coupling is left out, which can move the gradients at and beside Au. In our tests it moved some heavy elements' by next to nothing, and Bi's in Bi₂Se₃ by over half.", "The remaining notes are on the crystal's structure and ground state.", "r²SCAN+rVV10 puts Cu's and Ag's filled d levels too high, so such a compound's gap is typically 0.6 to 1.1 eV too narrow, and can close."], "caution": "Some of these results are doubtful; see the notes after them.", "structure": {"cell": {"a": 7.28, "b": 9.534, "c": 4.623}, "sites": [["Rb", "2a", 0, 0, 0], ["Ag", "4g", 0.4381, 0.1763, 0], ["Au", "2c", 0, 0.5, 0], ["Se", "4g", 0.2315, 0.6882, 0]], "relaxed_in": "r²SCAN+rVV10", "starting_structure": "a calculated one from the Alexandria database"}, "values": {"sites": {"Rb": {"Vzz_1e21_V_per_m2": -2.52, "asymmetry": 0.24, "isotope": "87Rb", "quadrupole_coupling_size_MHz": 8.12, "highest_NQR_line_MHz": 4.1}, "Ag": {"Vzz_1e21_V_per_m2": -11.1, "asymmetry": 0.78}, "Au": {"Vzz_1e21_V_per_m2": -33.0, "asymmetry": 0.25, "Vzz_axis": "towards a neighbouring Se", "isotope": "197Au", "quadrupole_coupling_size_MHz": 436, "highest_NQR_line_MHz": 220}, "Se": {"Vzz_1e21_V_per_m2": -24.3, "asymmetry": 0.9}}}, "ground_state": {"method": "r²SCAN+rVV10", "program": "dft", "energy_above_hull_meV_per_atom": 59, "magnetic_order": "none"}, "notes_on_the_results": {"notes": ["By Löwdin's projections in the DFT code, Au's d orbitals hold 9.72 electrons, and dxy + dx²−y² − (dxz + dyz)/2 − dz² is +0.20, with z along the axis of Vzz. These counts move charge from anions to cations, so they compare only between sites with like neighbours, and to about 0.03 electron. A positive imbalance makes Vzz more positive, but uneven p orbitals, which aren't counted, often outweigh it.", "The gradient at Au is less sure than the known error says. Those of linear gold(I) were 11 to 38% too small, and those of square-planar gold(III) up to 1.9 mm/s off, most of all where the measured one is near zero.", "Where the asymmetry is near 1, Vzz's sign and axis say little."]}, "run_times": {"this_property": ["r²SCAN+rVV10 single point with electric field gradients (12 atoms, 120 k-points): 18 s on 4 vCPUs (Intel Xeon).", "r²SCAN+rVV10 single point (12 atoms, 120 k-points): 40 s on 4 vCPUs (Intel Xeon).", "Together these used 3.9 vCPU-minutes."]}}